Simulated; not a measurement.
{"formula": "Zr4CoZn", "space_group": "P4/mcc", "property": "magnetocrystalline anisotropy and orbital moments", "method": {"name": "r²SCAN with spin–orbit coupling, in the projected form, by second variation, summed by tetrahedra", "program": "dft", "known_error": "On 20 ferromagnetic metals in our tests, given their measured structures and orders, it had the measured easy direction for 16 and the anisotropy constant within a factor of two for 10, but another order can reverse its sign. r²SCAN has no unique form for spins that can tilt. On 60 random magnets with small cells, in the DFT code but with smearing, older PAW data and coarser k-meshes, the spin–orbit part in its multicollinear form, which we trust less, differed from the projected form's by a median of 21%, and had the other sign for 6. In the projected form, second variation came within 10% of self-consistent runs for 56 of the 58 of those that had both."}, "notes": ["The anisotropy is for 0 K, and includes the dipolar energy. We haven't tested the orbital moments against measurements.", "The remaining notes are on the crystal's structure and ground state.", "r²SCAN puts the magnetic metals Cr, Fe and Co too low in energy beside many of their compounds, so one that has been made can seem unstable, most of all where that element is among its competing phases."], "caution": "The crystal's structure or ground state is in some doubt; see the notes after the results.", "structure": {"cell": {"a": 6.576, "c": 5.346}, "sites": [["Zr", "8m", 0.1498, 0.3248, 0], ["Co", "2a", 0, 0, 0.25], ["Zn", "2c", 0.5, 0.5, 0.25]], "relaxed_in": "r²SCAN", "starting_structure": "a calculated one from the Alexandria database"}, "values": {"anisotropy_constant_MJ_per_m3": -0.35, "anisotropy_energy_meV_per_magnetic_atom": -0.25, "easy_plane_at_right_angles_to": "c", "direction_is_clear_of_the_k_point_error": true, "spin_magnetisation_T": 0.05, "orbital_moments_μB": {"spins along c": {"Co": 0.017}, "spins along a": {"Co": 0.021}}}, "ground_state": {"method": "r²SCAN", "program": "dft", "energy_above_hull_meV_per_atom": 46, "magnetic_order": "ferromagnetic", "kind_of_order_is_decided_in_this_method": false}, "notes_on_the_results": {"notes": ["Spin–orbit coupling is added to the collinear state by second variation. In r²SCAN the spin moments within atomic spheres are Co 0.43 μB.", "The spins lie in the plane at right angles to c. Along c they cost 0.249 meV per magnetic atom more, so K = −0.345 MJ/m³, to within about 0.013 from the k-points and how they are summed.", "In meV per magnetic atom, the energy along a less that along c is made of −0.233 from spin–orbit coupling in second variation with smearing, −0.017 from removing the smearing and +0.001 from the dipolar fields between the atoms (without a sample's shape). Half the change in each element's spin–orbit energy is Zr −0.071, Co −0.163, Zn +0.009. That splits what two elements cause together equally between them, and would add up to the first part if second order were exact.", "Orbital moments are means over a site's atoms, projected on orthogonalised (Löwdin) atomic orbitals, in second variation, and positive where parallel to the atom's spin.", "The anisotropy field 2|K|/M would be 16.1 T, but no field, magnetic hardness or energy product is given as a value where μ₀M is under 0.2 T.", "The dipolar part is summed over the spin density of the run without spin–orbit coupling. It leaves out each atom's field on itself, taking an atom to be all the points that lie nearest to it.", "In its projected form, r²SCAN sees the spin density only along the direction that is being tested, so a tilt of the spins away from that direction has no exchange field.", "The finest k-mesh has 1,792 points. The directions' energies are summed on it by tetrahedra, which have no smearing but converge more slowly with the k-mesh. The density, the spin and orbital moments and the elements' shares have a Gaussian smearing of 0.1 eV. The PAW data and the cutoff, of 561 eV, are the defaults of the DFT code.", "The remaining notes are on the crystal's structure and ground state.", "The magnetic order is undecided, since the lowest states are too close to rank with confidence. DFT often gives a metal weak moments that the real one lacks, so this one's may not be real."]}, "run_times": {"this_property": ["r²SCAN single point (12 atoms, 224 k-points, spin-polarised): 49 s on 4 vCPUs (Intel Xeon).", "NumPy and SciPy, dipolar sum over the spin density: 6 s on 4 vCPUs (Intel Xeon).", "r²SCAN single point with force-theorem magnetic anisotropy, continued from the converged state (12 atoms, 224 k-points, 1,792-point k-mesh for the non-self-consistent bands, spin-polarised): 4.2 min on 4 vCPUs (Intel Xeon).", "Together these used 21 vCPU-minutes."]}}